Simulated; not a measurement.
{"formula": "Y3ScO6", "space_group": "Cmc2_1", "property": "point defect", "of": {"defect": "interstitial O"}, "method": {"name": "r²SCAN supercell at one k-point, searched from several starting structures in PBEsol, relaxed in VASP, given its energies by single points in our DFT code, corrected for its size, and set against HSE06's band edges", "program": "VASP 6.6.1 for the supercells' structures, with our DFT code for their energies, our DFT code for the band edges and the permittivity, and pydefect 0.10.1 for the correction", "known_error": "This sort of defect wasn't checked systematically, but donors' levels deeper than 0.1 eV were 0.4 eV from measured ones on average, and anion vacancies' 0.6 eV; formation energies were 0.5 eV off for Schottky and Frenkel pairs, nearly all in halides, and a like calculation of neutral oxygen vacancies was 0.8 eV off. All those tests but the oxygen vacancies' had VASP's energies for the supercells, and not our DFT code's. The cells weren't relaxed again in our DFT code, which would usually change the energies only slightly. A capture's relaxation and emission peak are more sensitive to that."}, "notes": ["Charges from +2 to −2 were calculated, in a supercell of 80 atoms whose images lie 10.5 Å apart. There, at one mean-value k-point, away from Γ, VASP relaxed 18 defect structures with PBEsol, and then, with r²SCAN, the best at each charge that the defect held. A relaxation stops, often at its first step in the second functional, once it is predicted to gain under 4 meV more in the first or 8 meV in the second, and that gain is counted. One that runs out of steps may have up to 50 meV left. The size correction (after Kumagai and Oba) uses a static permittivity of 14.4 to 17.9 by axis.", "The remaining notes are on the crystal's structure and ground state.", "The gap in r²SCAN is typically 20 to 30% too narrow, by our tests."], "caution": "Some of these results are doubtful; see the notes after them.", "structure": {"cell": {"a": 8.909, "b": 10.938, "c": 5.533}, "sites": [["Y", "4a", 0, 0.1028, 0], ["Y", "8b", 0.1998, 0.3874, 0.053], ["Sc", "4a", 0, 0.3388, 0.57], ["O", "4a", 0, 0.2775, 0.2254], ["O", "4a", 0, 0.4825, 0.8346], ["O", "8b", 0.1557, 0.2477, 0.7494], ["O", "8b", 0.1608, 0.0147, 0.2743]], "relaxed_in": "r²SCAN", "starting_structure": "a calculated one from the Alexandria database"}, "values": {"host_band_gap_eV": 5.39, "stable_charges": [2, 1, 0, -1, -2], "transition_levels": [{"charges": "+2/+1", "above_valence_band_eV": 0.54, "below_conduction_band_eV": 4.85}, {"charges": "+1/0", "above_valence_band_eV": 1.02, "below_conduction_band_eV": 4.37}, {"charges": "0/-1", "above_valence_band_eV": 1.87, "below_conduction_band_eV": 3.52}, {"charges": "-1/-2", "above_valence_band_eV": 1.9, "below_conduction_band_eV": 3.49}], "formation_energy_with_fermi_level_at_valence_band_top_eV": {"+2": 0.64, "+1": 1.18, "0": 2.21, "-1": 4.08, "-2": 5.98}, "formation_energy_with_fermi_level_in_mid_gap_eV": 0.59, "growth_for_these_energies": {"favours_the_defect": "most", "chemical_potentials_from_elements_at_0_K_eV": {"O": -1.1}, "in_equilibrium_with": ["the phases into which the crystal would decompose, in its place", "O₂ gas at 1000 K and 1 bar"]}, "opposite_growth": {"chemical_potentials_from_elements_at_0_K_eV": {"O": -6.43}, "in_equilibrium_with": ["the phases into which the crystal would decompose, in its place", "elemental Sc", "solid Sc₂O₃ from the Materials Project"], "adds_to_formation_energy_eV": 5.33}, "unpaired_electrons": {"+2": 0, "+1": 1, "0": 0, "-1": 1, "-2": 0}, "capture_of_a_carrier": {"charge_before": -1, "captures": "electron", "zero_phonon_line_eV": 3.49, "relaxation_energy_eV": 1.58, "mean_phonon_energy_meV": 61, "huang_rhys_factor": 25.9, "classical_barrier_to_nonradiative_capture_eV": 0.58, "emission_peak_if_radiative_eV": 1.91, "emission_width_at_300_K_eV": 0.8}}, "ground_state": {"method": "r²SCAN", "program": "our DFT code", "energy_above_hull_meV_per_atom": 66, "magnetic_order": "none"}, "notes_on_the_results": {"notes": ["Aligned by the mean electrostatic potential, HSE06's valence-band top lies 0.73 eV below r²SCAN's, and its conduction-band bottom 0.36 eV above r²SCAN's, whose gap is 4.30 eV with the supercell's settings. Unless it is said below, a deep level stays put while those edges move, so its depth changes by that edge's shift.", "The formation energies and levels are from single points in our DFT code with r²SCAN, at the same k-point, on the structures that VASP relaxed: the perfect cell's and the defect's at charges of +2, +1, 0, −1 and −2. The elements' energies are our DFT code's too, as the chemical potentials are. The structures, the spins, the orbitals that decide which states count and the relaxation that follows a capture are VASP's. So are r²SCAN's own gap and band edges above, and the energy by which the perfect crystal traps a carrier, which therefore compares only roughly with the energies here.", "At a charge of −2, it has 1 Sc at 2.04 Å, 3 Y at 2.20 to 2.39 Å and 1 O at 2.47 Å, and one O atom has moved 1.2 Å away from it. At a charge of −1, with one unpaired electron and 77% of the atoms' spin on two O, it has 1 Sc at 2.09 Å, 2 O at 2.17 to 2.40 Å and 3 Y at 2.42 to 2.45 Å, and one O atom has moved 0.9 Å away from it. At a charge of 0, it has 1 O at 1.51 Å. At a charge of +1, with one unpaired electron and 74% of the atoms' spin on two O, it has 1 O at 1.49 Å. At a charge of +2, it has 2 O at 1.51 Å.", "These energies put the crystal 61 meV per atom above its competing phases of other formulas, so it is taken as level with them, which narrows the chemical potentials' range or fixes them. From its element at 0 K, whatever else that would form, it costs 1.10 eV less.", "At a charge of −1 the defect can capture an electron from the conduction-band bottom, which frees 3.49 eV. The atoms then move, by 3.1 amu^½ Å in mass-weighted distance, and give 1.58 eV to phonons, so the emission peaks at 1.91 eV. Of that relaxation, 0.35 eV is the correction for the cell's size, mostly for the ions' polarisation beyond it. The motion and its forces are only those within the cell. By the forces that set off that motion, the phonons' mean energy is 61 meV, and so the Huang–Rhys factor is 26. That makes the band 0.73 eV wide at half its height in the cold, and 0.80 eV at 300 K. The two states' parabolas cross 0.58 eV up, which is the classical barrier to capture without light. Any error in HSE06's gap passes into these energies. Stiff modes rule the phonons' mean energy, so the Huang–Rhys factor is a lower bound. The electron is taken from its band's edge, though by this method it first traps itself in this crystal, by 0.38 eV, which would lower the zero-phonon line by as much. In our tests in GaN, this method's emission peaks were 0.15 to 0.9 eV too low.", "O₂ is taken as no richer than at 1000 K and 1 bar, and all else is at 0 K. With the Fermi level less than 2.40 eV below the conduction-band bottom its energy is below zero, so it would form until it had pushed the Fermi level back. No growth is in equilibrium with so unstable a crystal. Its own atoms' chemical potentials are on average 0.06 eV higher than those that are used, and one element's may be many times that, which would shift the formation energies, but not the levels.", "The level (+2/+1) lies inside r²SCAN's own valence band, and would leave the gap if it moved with that edge to HSE06's. By this method, the last hole at a charge of +2 is bound hardly more deeply, if at all, than one that traps itself in the perfect crystal, which gains 0.55 eV with its self-interaction avoided. So it may belong or pass to the host, and that charge may not be stable. The charge −1 is stable by only 0.02 eV, which is within this method's error, so it may not be stable at all. Each charge's spin was chosen at a k-point that splits degenerate levels, and in PBEsol unless another came close there, so a higher one may be the true one. Only its likeliest places were calculated, so a lower one may have been missed. Only the nearest neighbours are listed, so longer bonds may be left out. HSE06 often makes so wide a gap too narrow, by a few tenths of an eV or, in the widest, by over 2 eV, so levels may lie further from one edge or both than is given, and one just inside the true gap may be missed. The edges' error also passes into the formation energies of charged states, and of those with a shallow or localised carrier.", "The remaining notes are on the crystal's structure and ground state.", "The crystal lies 66 meV per atom above another structure of this formula, one built by analogy with a form of Ho₃ScO₆, in space group R-3."]}, "run_times": {"this_property": ["Our DFT code, r²SCAN single point (20 atoms, 36 k-points): 12 s on 4 vCPUs (AMD EPYC).", "Our DFT code, HSE06 single point with band energies (20 atoms, 36 k-points, bands at 3 k-points): 87 s on 16 vCPUs (AMD EPYC).", "Our DFT code, r²SCAN single point with band energies (20 atoms, 64 k-points, bands at 4 k-points): 14 s on 4 vCPUs (AMD EPYC).", "Our DFT code, r²SCAN DFPT Γ-point phonons, permittivity and Born charges with their ground state (20 atoms, 36 k-points, further k-points of its own for the field's response): 52 s on 16 vCPUs (AMD EPYC).", "pydefect, finite-size charge corrections, 17 runs: 2 to 3 s each on 4 vCPUs, summing to 40 s.", "Our DFT code, r²SCAN single point, 6 runs (1 k-point): from 20 s (81 atoms, charged cell) to 2.2 min (80 atoms) on 4 vCPUs (Intel Xeon), summing to 5.6 min.", "Its runs, timed or not, include those on the perfect crystal, and any on an element, but not those behind its hull of competing phases."]}}